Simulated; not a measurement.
{"formula": "Fe2PdAl3", "space_group": "P4/mmm", "property": "magnetic ground state among collinear orders", "method": {"name": "r²SCAN", "program": "dft", "known_error": "On metals of V to Ni other than oxides and halides in our tests, it told rightly whether a magnet has a net moment or is an antiferromagnet in 82 of 96, made strong magnets' net moments 14% too large on average, and gave moments to 13 of 22 that have no magnetic order. Its competing phases and elements may have used any of our builds. Put on one zero, their energies agreed within 0.13 meV per atom in nine of ten, but about one magnetic run in fifty ended in another state."}, "notes": ["The moments are spins alone, and a site's is that within a sphere whose radius is about 0.4 of its atom's shortest bond.", "r²SCAN puts the magnetic metals Cr, Fe and Co too low in energy beside many of their compounds, so one that has been made can seem unstable, most of all where that element is among its competing phases.", "Plain r²SCAN's moments in the antiferromagnetic metals that we tested were about right where the measured ones are large, but 1 to 2 μB too high where those are about 2 μB or less. Plain r²SCAN also gives moments, small or large, to many metals that have no magnetic order."], "caution": "Some of these results are doubtful; see the notes after them.", "values": {"magnetic_order": "antiferromagnetic", "kind_of_order_is_decided_in_this_method": true, "net_moment_μB_per_formula_unit": 0.0, "site_moments_μB": {"Fe": [1.93, -1.93], "Pd": [0.08, -0.08]}, "list_of_orders": [{"order": "the ground state's order (spins opposed in none of the Fe–Fe pairs at 2.75 Å, all at 2.97 Å and none at 6.00 Å)", "energy_meV_per_magnetic_atom": -98}, {"order": "spins opposed in none of the Fe–Fe pairs at 2.75 Å, all at 2.97 Å and all at 6.00 Å", "energy_meV_per_magnetic_atom": -67}, {"order": "spins opposed in none of the Fe–Fe pairs at 2.75 Å, half at 2.97 Å and all at 6.00 Å", "energy_meV_per_magnetic_atom": -55}, {"order": "spins opposed in all of the Fe–Fe pairs at 2.75 Å, all at 2.97 Å and all at 6.00 Å", "energy_meV_per_magnetic_atom": -40}, {"order": "parallel spins", "energy_meV_per_magnetic_atom": 0}]}, "structure": {"cell": {"a": 2.971, "c": 8.757}, "sites": [["Fe", "2g", 0, 0, 0.3429], ["Pd", "1a", 0, 0, 0], ["Al", "1d", 0.5, 0.5, 0.5], ["Al", "2h", 0.5, 0.5, 0.1839]], "relaxed_in": "r²SCAN", "starting_structure": "a calculated one from the Alexandria database"}, "ground_state": {"method": "r²SCAN", "program": "dft", "energy_above_hull_meV_per_atom": 49}, "notes_on_the_results": {"notes": ["By their coarse meshes of k-points, the list's energies can be several meV off.", "Spins are parallel out to 2.75 Å, and opposed in all of the Fe–Fe pairs at 2.97 Å and in all at 4.05 Å. The spins form alternating (110) layers, 2.1 Å apart.", "This is the lowest state found from 25 collinear starts. The list's distances and energies, per Fe, are from rougher runs with fewer k-points, on one structure close to the final one. With the two compared states relaxed and with the full k-points, this state lies 37 meV per Fe below parallel spins. The list leaves out further states, from +12.8 up."]}}